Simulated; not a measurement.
{"material": "amorphous SiO₂/largely crystalline HfO₂ with an oxide layer of 50% Nb and 50% Sc", "family": "dipole layers between amorphous silica and largely crystalline hafnia", "design": {"dopant": "Sc", "codopant": "Nb", "share": 50}, "added_cations_1e14_per_cm2": {"Nb": 3.63, "Sc": 3.63}, "method": "Learned potentials made this structure. NEP89 quenched the two films, and PET-MAD relaxed them, and then, with every mass set to 25 u, melted the middle of the stack at 5000 K, held it at 3200 K for 4.5 ps, cooled it to 1400 K in 9 ps and then to 100 K, and relaxed it. r²SCAN at 500 eV (PAW, Γ point, dipole correction) then relaxed it for up to 12 steps, towards 0.12 eV/Å. Atoms tagged 0 stayed where the potentials put them, and those tagged 2 moved as one body. The undoped stacks' and crystalline oxides' values were calculated beforehand in the DFT code, with the same PAW files. A threshold shift is the vacuum step of a blank, which is the same stack with a layer of HfO₂, less this stack's.", "check_against_measurements": "This method missed its check: for six elements, differences between mean shifts were 0.32 V off, where 0.25 was allowed and predicting no change gives 0.44. That supports a large change's direction, and not its size. The other quantities are unchecked. No measured shift was compared for Nb. Measured with Sc alone, in other stacks: −0.05 V for a whole film of its oxide, with fixed charge taken out (Adachi et al., ECS Transactions 11(4), 157, 2007).", "limits": "There is no silicon channel, gate metal or fixed charge, and the layer was put at the interface by hand. The potentials have no explicit long-range electrostatics. PET-MAD's energies favour large dipoles more than r²SCAN's do, so it probably exaggerates differences between layers. The slab's free faces can set its gap. The melt's height is fixed by an assumed volume for each oxide, which the added thickness mostly repeats.", "note": "This is one small glass. Its step scatters from glass to glass by 0.6 to 1.2 V, depending on the layer, so only the mean of many is a prediction. A state's shares are as the DFT code divides it among the atoms, and another division would give other shares.", "zero_of_the_shifts": "The blank only adds HfO₂ to HfO₂, which should shift nothing, yet its vacuum step lies 0.26 ± 0.05 V from that of the stack with no layer, for an unknown cause. So the zero of these shifts is unsure by about that much, and those from the blank were mostly more negative than the measured ones. This layer's mean shift is negative from the blank and positive from the stack with no layer, so the calculation doesn't show which way it moves a threshold.", "threshold_shift_of_all_cells_V": {"mean": -0.1, "standard_error": 0.065, "cells": 128, "mean_from_the_stack_with_no_layer": 0.164}, "r2SCAN": {"vacuum_step_hafnia_less_silica_eV": -1.062, "slab_gap_eV": 2.587, "highest_filled_state_shares": {"O": 0.96, "Si": 0.0, "Hf": 0.04, "Nb": 0.0, "Sc": 0.0}, "lowest_empty_state_shares": {"O": 0.33, "Si": 0.02, "Hf": 0.01, "Nb": 0.62, "Sc": 0.02}, "threshold_shift_V": 0.055, "largest_force_left_eV_per_angstrom": 0.105, "dopants": {"Nb": {"effective_coordination_number": 4.47, "oxygen_bond_angstrom": 1.92, "share_of_its_oxygens_on_Si": 0.19, "share_of_its_oxygens_on_Hf": 0.56}, "Sc": {"effective_coordination_number": 4.75, "oxygen_bond_angstrom": 2.081, "share_of_its_oxygens_on_Si": 0.4, "share_of_its_oxygens_on_Hf": 0.5}}, "Si_O_Si_bridges": 42, "oxygens_on_one_Si": 12, "O_O_bonds": 0}, "structure_from_the_learned_potentials": {"cell_angstrom": [10.5, 10.5, 29.0], "elements": "O Si O Si O O O O O O Si O Si O O O O Si O Si O O O Si O O Si O O O O Si Si Si O O Si O Si O O O O O O O Si Si Si O Si O Si Si O Si O O O O Si O Si Si O O O O O O Si O O Hf O O Hf Hf Hf Hf O Hf O O Hf O Hf Hf Hf Hf O Hf O O O Hf O O Hf Hf O O O O O O O O O O O Hf Hf O O O O O Hf O Hf Hf O Hf Hf O O O Hf O O O O O O O Hf O O O O O O O O O Nb O Sc O Nb O Sc O Sc O Nb O O O O O O Sc O O Nb O", "tags": "011100111010010010100100011001100000111000110001110100000111101111111011211212222112122221111221122112222122121211212221211211122221121111121211111111111111111111111111", "positions_angstrom": [[3.092, 1.121, 7.485], [8.438, 7.65, 12.964], [5.238, 5.831, 9.828], [5.82, 9.112, 10.718], [2.183, 6.984, 5.694], [3.866, 6.94, 7.734], [1.903, 2.266, 9.359], [0.277, 6.464, 10.478], [2.471, 10.443, 12.003], [9.058, 6.115, 8.403], [2.747, 9.562, 10.657], [5.565, 9.463, 7.326], [1.804, 0.98, 8.45], [0.518, 4.418, 8.889], [3.583, 2.873, 5.671], [0.832, 9.074, 6.332], [8.549, 1.258, 12.737], [8.568, 6.41, 6.892], [1.926, 10.16, 9.403], [7.041, 9.083, 7.888], [3.903, 4.361, 7.968], [8.341, 6.857, 11.526], [1.005, 6.893, 8.005], [4.42, 4.039, 6.454], [9.868, 6.897, 6.003], [4.129, 5.643, 12.359], [7.149, 1.279, 11.809], [9.535, 0.22, 5.324], [8.294, 2.97, 7.953], [2.667, 8.617, 14.017], [4.328, 9.558, 10.274], [8.001, 0.454, 5.857], [0.483, 0.132, 6.059], [3.167, 1.306, 5.88], [6.786, 10.088, 5.119], [8.024, 4.979, 6.27], [1.778, 6.56, 11.104], [5.675, 7.726, 11.555], [0.816, 3.251, 9.986], [7.524, 7.674, 7.134], [7.779, 2.079, 5.678], [0.487, 0.898, 7.506], [6.864, 8.923, 9.479], [9.017, 4.496, 12.715], [7.997, 10.326, 7.386], [5.934, 3.531, 6.66], [3.774, 6.914, 6.09], [8.456, 2.969, 9.583], [2.838, 10.128, 13.551], [5.268, 5.988, 15.458], [7.532, 3.424, 6.602], [6.336, 2.147, 12.964], [3.947, 5.738, 8.841], [5.308, 9.598, 5.73], [4.627, 8.132, 5.378], [0.841, 7.464, 6.481], [4.285, 0.281, 5.312], [7.372, 2.037, 10.402], [6.432, 10.366, 11.575], [8.646, 9.237, 12.732], [8.638, 10.452, 13.789], [4.343, 5.45, 5.626], [0.073, 5.967, 8.951], [5.371, 6.107, 11.456], [9.902, 2.431, 10.06], [9.83, 7.145, 13.583], [1.47, 3.672, 11.371], [2.726, 5.802, 9.964], [1.821, 6.953, 18.112], [1.712, 0.873, 5.247], [8.121, 5.255, 11.559], [9.898, 0.02, 14.784], [3.676, 3.151, 21.874], [6.622, 6.686, 19.063], [3.843, 2.617, 13.756], [8.876, 8.397, 23.829], [10.467, 5.444, 14.155], [10.173, 3.146, 23.457], [2.262, 8.399, 22.356], [4.925, 3.147, 23.459], [6.397, 10.147, 22.067], [4.283, 4.152, 19.882], [7.289, 5.312, 17.559], [8.926, 6.646, 21.871], [8.105, 10.1, 19.62], [8.876, 1.399, 23.829], [10.173, 6.646, 23.457], [10.174, 10.146, 23.458], [7.51, 1.397, 22.353], [7.029, 9.58, 16.605], [9.953, 9.493, 19.576], [9.918, 2.712, 20.036], [2.457, 5.029, 20.212], [8.925, 10.146, 21.872], [3.627, 8.4, 23.832], [4.895, 1.114, 18.029], [3.282, 10.015, 18.49], [3.627, 4.903, 23.833], [2.261, 4.9, 22.357], [0.784, 6.326, 19.792], [1.961, 8.333, 20.169], [0.818, 4.897, 23.879], [3.627, 1.4, 23.832], [8.877, 4.898, 23.83], [1.148, 6.649, 22.068], [9.4, 2.599, 18.093], [8.927, 3.147, 21.871], [6.07, 8.396, 23.877], [6.264, 10.222, 18.514], [6.398, 3.146, 22.068], [0.712, 9.756, 17.342], [4.924, 10.146, 23.458], [10.03, 0.947, 16.541], [7.235, 7.3, 13.963], [6.069, 1.396, 23.88], [6.34, 3.355, 15.314], [1.148, 3.147, 22.07], [1.148, 10.149, 22.069], [7.511, 4.897, 22.354], [6.346, 2.508, 17.808], [2.26, 1.398, 22.357], [0.034, 7.82, 16.924], [3.636, 7.914, 16.528], [7.51, 8.397, 22.354], [1.254, 10.101, 19.391], [8.731, 8.149, 16.16], [1.183, 2.137, 16.649], [3.676, 10.148, 21.873], [4.924, 6.646, 23.457], [6.397, 6.646, 22.066], [3.677, 6.65, 21.873], [4.058, 2.299, 19.35], [7.43, 8.226, 20.143], [0.819, 8.397, 23.881], [5.372, 0.296, 16.144], [1.008, 1.466, 20.057], [7.878, 3.447, 17.08], [8.536, 0.015, 17.56], [6.483, 7.779, 17.251], [0.819, 1.396, 23.881], [9.845, 6.898, 18.492], [6.069, 4.896, 23.879], [1.635, 5.973, 12.668], [8.124, 1.485, 20.262], [3.096, 4.594, 15.323], [4.452, 0.033, 13.676], [3.367, 8.083, 18.319], [8.784, 4.904, 15.294], [2.776, 4.192, 12.682], [2.273, 8.084, 11.071], [4.776, 4.401, 16.195], [2.112, 0.761, 14.502], [7.383, 6.553, 15.783], [1.148, 3.614, 14.117], [3.02, 6.931, 14.917], [10.292, 4.624, 19.959], [5.225, 1.473, 14.534], [6.137, 4.992, 20.093], [4.03, 2.305, 16.228], [4.724, 7.277, 19.241], [4.326, 4.764, 17.933], [6.561, 5.111, 11.988], [8.778, 2.29, 15.569], [7.988, 3.254, 14.016], [7.261, 0.002, 14.676], [1.0, 6.566, 15.549], [2.258, 2.535, 15.211], [8.297, 4.474, 10.166]]}, "structure_after_r2SCAN": {"cell_angstrom": [10.5, 10.5, 29.0], "elements": "O Si O Si O O O O O O Si O Si O O O O Si O Si O O O Si O O Si O O O O Si Si Si O O Si O Si O O O O O O O Si Si Si O Si O Si Si O Si O O O O Si O Si Si O O O O O O Si O O Hf O O Hf Hf Hf Hf O Hf O O Hf O Hf Hf Hf Hf O Hf O O O Hf O O Hf Hf O O O O O O O O O O O Hf Hf O O O O O Hf O Hf Hf O Hf Hf O O O Hf O O O O O O O Hf O O O O O O O O O Nb O Sc O Nb O Sc O Sc O Nb O O O O O O Sc O O Nb O", "tags": "011100111010010010100100011001100000111000110001110100000111101111111011211212222112122221111221122112222122121211212221211211122221121111121211111111111111111111111111", "positions_angstrom": [[3.092, 1.121, 7.485], [8.529, 7.801, 12.76], [5.245, 5.84, 9.82], [5.82, 9.17, 10.68], [2.183, 6.984, 5.694], [3.866, 6.94, 7.734], [1.892, 2.256, 9.373], [0.288, 6.473, 10.451], [2.463, 10.55, 11.899], [9.058, 6.115, 8.403], [2.762, 9.613, 10.604], [5.565, 9.463, 7.326], [1.804, 0.98, 8.45], [0.521, 4.416, 8.86], [3.583, 2.873, 5.671], [0.832, 9.074, 6.332], [8.586, 1.394, 12.548], [8.568, 6.41, 6.892], [1.914, 10.138, 9.345], [7.041, 9.083, 7.888], [3.903, 4.361, 7.968], [8.358, 6.989, 11.332], [1.005, 6.893, 8.005], [4.42, 4.039, 6.454], [9.868, 6.897, 6.003], [4.187, 5.736, 12.372], [7.159, 1.334, 11.687], [9.535, 0.22, 5.324], [8.294, 2.97, 7.953], [2.71, 8.751, 13.862], [4.341, 9.632, 10.22], [8.001, 0.454, 5.857], [0.483, 0.132, 6.059], [3.167, 1.306, 5.88], [6.786, 10.088, 5.119], [8.024, 4.979, 6.27], [1.79, 6.623, 11.05], [5.658, 7.794, 11.513], [0.808, 3.26, 9.975], [7.524, 7.674, 7.134], [7.779, 2.079, 5.678], [0.487, 0.898, 7.506], [6.879, 8.939, 9.47], [9.11, 4.666, 12.569], [7.997, 10.326, 7.386], [5.934, 3.531, 6.66], [3.774, 6.914, 6.09], [8.454, 2.999, 9.558], [2.886, 10.271, 13.441], [5.307, 6.19, 15.27], [7.532, 3.424, 6.602], [6.348, 2.258, 12.787], [3.947, 5.738, 8.841], [5.308, 9.598, 5.73], [4.627, 8.132, 5.378], [0.841, 7.464, 6.481], [4.285, 0.281, 5.312], [7.324, 2.061, 10.268], [6.458, 10.409, 11.526], [8.782, 9.382, 12.546], [8.74, 10.601, 13.599], [4.343, 5.45, 5.626], [0.074, 5.961, 8.932], [5.403, 6.177, 11.437], [9.886, 2.461, 10.067], [9.919, 7.26, 13.344], [1.449, 3.734, 11.341], [2.739, 5.802, 9.964], [1.817, 7.212, 17.871], [1.712, 0.873, 5.247], [8.163, 5.39, 11.44], [10.001, 0.23, 14.583], [3.517, 3.476, 21.594], [6.635, 6.967, 18.836], [3.843, 2.728, 13.572], [8.718, 8.722, 23.549], [10.525, 5.588, 14.033], [10.015, 3.471, 23.177], [2.103, 8.724, 22.076], [4.767, 3.472, 23.178], [6.238, 10.472, 21.787], [4.248, 4.437, 19.664], [7.272, 5.528, 17.339], [8.767, 6.97, 21.591], [8.113, 10.411, 19.389], [8.718, 1.724, 23.549], [10.014, 6.971, 23.177], [10.016, 10.47, 23.178], [7.352, 1.721, 22.073], [7.074, 9.809, 16.379], [9.983, 9.89, 19.344], [9.884, 3.021, 19.818], [2.376, 5.313, 19.938], [8.767, 10.47, 21.592], [3.469, 8.724, 23.552], [4.926, 1.369, 17.814], [3.312, 10.304, 18.237], [3.468, 5.228, 23.553], [2.102, 5.224, 22.077], [0.748, 6.619, 19.519], [1.925, 8.638, 19.892], [0.659, 5.222, 23.599], [3.468, 1.725, 23.551], [8.718, 5.223, 23.55], [0.99, 6.973, 21.788], [9.441, 2.822, 17.856], [8.768, 3.472, 21.59], [5.911, 8.721, 23.597], [6.291, 10.487, 18.271], [6.24, 3.471, 21.788], [0.755, 10.012, 17.118], [4.766, 10.471, 23.178], [10.066, 1.174, 16.337], [7.318, 7.473, 13.751], [5.91, 1.721, 23.6], [6.378, 3.56, 15.059], [0.989, 3.472, 21.79], [0.989, 10.474, 21.789], [7.353, 5.221, 22.073], [6.363, 2.787, 17.514], [2.102, 1.723, 22.077], [0.082, 8.095, 16.662], [3.672, 8.13, 16.323], [7.352, 8.722, 22.074], [1.294, 10.44, 19.156], [8.789, 8.385, 15.885], [1.258, 2.319, 16.552], [3.517, 10.473, 21.593], [4.766, 6.971, 23.177], [6.238, 6.971, 21.786], [3.518, 6.974, 21.593], [4.141, 2.57, 19.156], [7.389, 8.546, 19.889], [0.66, 8.722, 23.601], [5.421, 0.507, 15.933], [1.024, 1.804, 19.842], [7.942, 3.692, 16.828], [8.565, 0.257, 17.314], [6.547, 8.01, 17.032], [0.66, 1.721, 23.601], [9.82, 7.232, 18.226], [5.91, 5.22, 23.599], [1.694, 6.065, 12.61], [8.06, 1.811, 19.982], [3.183, 4.74, 15.105], [4.502, 0.163, 13.503], [3.361, 8.357, 18.095], [8.802, 5.088, 15.144], [2.813, 4.29, 12.585], [2.305, 8.13, 11.0], [4.869, 4.594, 16.02], [2.204, 0.897, 14.429], [7.438, 6.771, 15.581], [1.168, 3.75, 14.03], [3.076, 7.056, 14.738], [10.197, 4.932, 19.673], [5.239, 1.639, 14.333], [6.119, 5.279, 19.876], [4.093, 2.517, 16.048], [4.729, 7.538, 18.99], [4.311, 5.007, 17.722], [6.632, 5.223, 11.966], [8.821, 2.49, 15.329], [8.005, 3.431, 13.798], [7.351, 0.145, 14.465], [1.049, 6.744, 15.372], [2.304, 2.697, 15.104], [8.267, 4.506, 10.108]]}, "run_times": ["melt and quench of 2 cells with the learned potential PET-MAD, 64 runs (168 atoms): 2,104 to 5,550 s each on 4 vCPUs (AMD EPYC, Intel Xeon).", "r²SCAN relaxation, 128 runs (168 atoms): 101 to 1,248 s each on 16 vCPUs (AMD EPYC, Intel Xeon).", "HSE06 single point, 4 runs (168 atoms): 422 to 907 s each on 16 vCPUs (AMD EPYC, Intel Xeon)."]}